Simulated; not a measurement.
{"formula": "Cu5Sc5O13", "space_group": "P1", "property": "vacancy", "of": {"defect": "Cu vacancy", "site": ["Cu", "1a", 0.7501, 0.0157, 0.4428], "charge": 0}, "method": {"name": "r²SCAN supercell, relaxed in a fixed cell", "program": "dft", "known_error": "In 25 pure metals the vacancy's energy was 0.3 eV from the measured one on average and up to 1.1 eV off, and five vacancies other than O's in compounds with a gap were 0.2 to 1.1 eV too low; no alloy or metallic compound was checked, and of magnetic compounds only two oxides, whose O vacancies were 0.3 and 0.9 eV too high."}, "notes": ["It is in a ferrimagnetic supercell of 115 atoms that repeats every 11.6 Å.", "In the compound the chemical potential of Cu is at most its element's, and wherever it is lower, the vacancy costs less by as much.", "This functional tends to spread holes that may really be localised, with a distortion and a deep level, and no starting structure was made to localise a single one.", "Only the neutral defect was calculated, though in a crystal with a gap a charged one may cost less.", "An element's sites are numbered in the order in which the structure lists them.", "The remaining notes are on the crystal's structure and ground state.", "r²SCAN can choose the wrong magnetic order, or give one to a crystal that really has none."], "caution": "Some of these results are doubtful; see the notes after them.", "values": {"formation_energy_with_its_atom_put_in_its_element_eV": 1.65, "the_same_with_no_atom_moved_eV": 2.6, "element_as": "fcc Cu (space group Fm-3m)", "change_of_net_moment_muB": 1.0}, "structure": {"cell": {"a": 5.748, "b": 5.948, "c": 8.702, "alpha": 71.32, "beta": 70.71, "gamma": 81.2}, "sites": [["Cu", "1a", 0, 0, 0], ["Cu", "1a", 0.16, 1.0007, 0.6283], ["Cu", "1a", 0.3537, 0.0085, 0.2411], ["Cu", "1a", 0.5577, 1, 0.8449], ["Cu", "1a", 0.7501, 0.0157, 0.4428], ["Sc", "1a", 0.0619, 0.5141, 0.3305], ["Sc", "1a", 0.2613, 0.4582, 0.9442], ["Sc", "1a", 0.4607, 0.5545, 0.524], ["Sc", "1a", 0.6643, 0.5118, 0.1282], ["Sc", "1a", 0.8616, 0.4602, 0.7379], ["O", "1a", 0.1625, 0.67, 0.7115], ["O", "1a", 0.1643, 0.3328, 0.5536], ["O", "1a", 0.2903, 0.0557, 0.0381], ["O", "1a", 0.3415, 0.3321, 0.1846], ["O", "1a", 0.3866, 0.6872, 0.2847], ["O", "1a", 0.4232, 0.9568, 0.446], ["O", "1a", 0.5272, 0.3358, 0.7482], ["O", "1a", 0.5726, 0.6648, 0.8963], ["O", "1a", 0.7424, 0.3426, 0.3713], ["O", "1a", 0.813, 0.6899, 0.4996], ["O", "1a", 0.8956, 0.0486, 0.8035], ["O", "1a", 0.9147, 0.3235, 0.979], ["O", "1a", 0.9911, 0.6703, 0.0928]], "relaxed_in": "r²SCAN", "starting_structure": "a calculated one from the Materials Project"}, "ground_state": {"method": "r²SCAN", "program": "dft", "energy_above_hull_meV_per_atom": 59, "magnetic_order": "ferrimagnetic"}, "notes_on_the_results": {"notes": ["Of the sites that DFT relaxed, the cheapest is Cu5.", "Relaxing moves the nearest atoms: 3 O by 0.08 to 0.18 Å outwards.", "The crystal's gap in r²SCAN is 0.24 eV, and the vacancy leaves 1.0 holes in the valence band or near it. Electrons or holes crowd the band of so small a cell, and an estimate of that, 0.11 eV, has been taken off the energy. Even so, the vacancy's energy can lie 0.5 eV from a lone one's.", "A learned potential (PET-OMat) gave DFT its first guesses, and found no other low minimum by pushing the atoms around this vacancy. 11 further starting structures for DFT, on three of the sites, had a new bond between two of the vacancy's anions. Those gave no clearly lower form. Also relaxed: Cu4 from its first guess, 0.89 eV higher (its largest move is O's 0.23 Å); Cu1 from its first guess, 0.93 eV higher (its largest move is O's 0.20 Å); Cu4 from a starting structure with bonded anions, 1.89 eV higher (its largest move is O's 0.87 Å and its shortest new contact is O–O at 1.43 Å); Cu5 from a starting structure with bonded anions, 1.95 eV higher; Cu1 from a starting structure with bonded anions, 2.11 eV higher; Cu4 from a starting structure with bonded anions, 2.21 eV higher; Cu4 from a starting structure with bonded anions, 2.27 eV higher; Cu1 from a starting structure with bonded anions, 2.27 eV higher; Cu1 from a starting structure with bonded anions, 2.38 eV higher; Cu4 from a starting structure with bonded anions, 2.45 eV higher. Further sites were relaxed only with that potential, which puts Cu3 and Cu2 higher, though it can misrank them.", "The remaining notes are on the crystal's structure and ground state.", "Without a U, the gap in r²SCAN of a compound with moments on an open d shell can be several times too narrow."]}, "run_times": {"this_property": ["The learned potential PET-OMat, relaxations of a supercell with a vacancy (114 atoms, 5 defect positions): 96 s on 16 vCPUs (Intel Xeon).", "r²SCAN relaxation in a fixed cell, 15 runs (8 k-points, spin-polarised): from 2.5 min (114 atoms, 5 steps) to 6.8 min (114 atoms, 13 steps) on 16 vCPUs, summing to 62 min.", "r²SCAN single point, 20 runs (spin-polarised): from 18 s (23 atoms, 40 k-points) to 6.4 min (114 atoms, 36 k-points) on 16 vCPUs (Intel Xeon), summing to 42 min.", "Together these used 28 vCPU-hours.", "Its runs, timed or not, include those on the perfect crystal, but not any shared ones behind its element's energy."]}}